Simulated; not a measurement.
{"formula": "Sc3Ru2Sn", "space_group": "P4/mmm", "property": "optical response and colour of a metal", "method": {"name": "r²SCAN", "program": "dft", "known_error": "In our tests on 21 metals, its reflectance near 633 nm missed the measured one by 4 percentage points in the median, but by 19 to 28 in copper, TiN and AuAl₂, and in an earlier test by 38 in VN."}, "notes": ["The spectrum is that of independent particles, without local fields or spin–orbit coupling. The free electrons' damping isn't calculated, but taken as 0.1 eV. The transitions between bands are smeared by 0.1 eV, and their lifetimes, which would smooth peaks and dips, are left out.", "A reflectance is a flat surface's at normal incidence, and the colour is that of its mirror reflection in daylight. They and ε are means over polarisations. The film is free-standing and has that mean ε, and the sunlight is AM1.5G. The sphere is far smaller than the wavelength, and a value for a range is a mean over photon energy. The dip is the lowest clear local minimum from 390 to 750 nm, and its place is only rough.", "The lowest plasmon is taken as the first energy at which ε₁ rises through zero with an ε₂ under 2, or under 5 if that zero is sharp. The strongest peak of energy loss can lie far higher. Over 8 eV ε₁ often grazes zero, so the plasmon can be many eV wide, and another zero could have counted. Its energy hasn't been tested against measurement."], "structure": {"cell": {"a": 3.325, "c": 9.876}, "sites": [["Sc", "1a", 0, 0, 0], ["Sc", "2g", 0, 0, 0.304], ["Ru", "2h", 0.5, 0.5, 0.1624], ["Sn", "1d", 0.5, 0.5, 0.5]], "relaxed_in": "r²SCAN", "starting_structure": "a calculated one from the Open Quantum Materials Database"}, "values": {"unscreened_plasma_energy_of_free_electrons_eV": 4.5, "least_unscreened_plasma_energy_over_polarisations_eV": 3.83, "polarisation_of_plasmon_and_onset": "across c", "lowest_plasmon_eV": 13.74, "interband_onset_eV": null, "reflectance_percent": {"450 nm": 47, "550 nm": 49, "633 nm": 55, "650 nm": 56}, "permittivity_at_633_nm": {"ε1": -1.3, "ε2": 20}, "dip_in_reflectance": {"wavelength_nm": 420, "reflectance_percent": 45}, "interband_ε2": {"0.5 eV": 19, "0.75 eV": 16, "1 eV": 27, "1.25 eV": 30, "1.5 eV": 39, "2 eV": 19, "3 eV": 15, "5 eV": 10}, "plasmonic_quality_−ε1/ε2_at_633_nm": 0.07, "colour_CIELAB": {"L*": 76, "a*": 3, "b*": 3, "C*": 4}, "sunlight_absorbed_by_an_opaque_piece_percent": 44, "daylight_through_a_10_nm_film_percent": 26, "width_of_hyperbolic_range_eV": 0.0, "absorption_of_a_small_sphere_in_water_um2_per_um3": {"400 to 700 nm": 13, "700 to 1350 nm": 4.0}, "mean_interband_ε2_from_800_to_2500_nm": 26}, "ground_state": {"method": "r²SCAN", "program": "dft", "energy_above_hull_meV_per_atom": 2, "magnetic_order": "none"}, "notes_on_the_results": {"notes": ["The free electrons' plasma energy is 4.50 eV (4.8 across c and 3.8 along c). The plasmon is given for light polarised across c, where the crystal conducts best. That polarisation's ε₁ first rises through zero at 0.80 eV, but with an ε₂ of 25 that is too damped to count as a plasmon. The lowest zero that is sharp, or has little loss, is the plasmon at 13.74 eV.", "Up to 8 eV, the mean ε₂ of the transitions between bands has local peaks of 39 at 1.5 eV and 21 at 3.8 eV. For light polarised across c, the ε₂ of the transitions between bands is already over 1 at 0.3 eV, the lowest energy that is looked at, so no onset is given. A clear window, in which it stays under 1 just above the plasmon, is looked for only where the plasmon lies under 5 eV.", "At 633 nm, by axis, ε is 1.1 + 19i across c and −6.0 + 21i along c. Depending on the polarisation, it reflects 52% across c and 61% along c, a contrast of 9 points.", "The absorption of a small sphere of it in water has no strong, clear peak between 0.5 and 5 eV, but rises to 50 μm² per μm³ by 5 eV. The sphere's plasmon needs ε₁ near −3.5 and a small ε₂.", "From 1.86 eV to 2.33 eV, ε₁ is negative for one polarisation and positive for another, and that is the widest of several such stretches. But to count as hyperbolic it has to be larger in size than ε₂ in both, and no such range is 0.05 eV wide. Within that stretch it comes nearest at 2.15 eV, where ε is 2.7 + 17i across c and −2.6 + 17i along c."]}, "run_times": {"this_property": ["r²SCAN single point with independent-particle optics (6 atoms, 486 k-points, 58 empty bands, k·p interpolation between the k-points): 6.4 min on 4 vCPUs (AMD EPYC)."]}}